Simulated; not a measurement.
{"formula": "Pt2Sn3", "space_group": "P6_3/mmc", "property": "dilute substitutional solute", "of": {"solute": "Cu"}, "method": {"name": "r²SCAN supercell, relaxed in a fixed cell and corrected for its strain", "program": "dft", "known_error": "In pure non-magnetic metals, plain r²SCAN missed 22 measured heats of solution by 0.13 eV on average and up to 0.5, 32 changes of volume by 0.6 Å³ and up to 3.8, with transition metals' the worst, and 18 bindings with a vacancy by 0.07 eV and up to 0.2, and all three heats at saturation were 0.3 to 0.7 eV too high; no compound was checked."}, "notes": ["One atom of Cu took the place of one of Pt or Sn in a supercell of 70 atoms that repeats every 11.6 Å, and the atoms were relaxed in the fixed cell. Each of three unlike sites was calculated.", "An element's sites are numbered in the order in which the structure lists them.", "The values leave out spin–orbit coupling."], "values": {"replaces": "Pt", "heat_of_solution_from_its_element_eV": 0.22, "chemical_potential_of_the_replaced_atom_for_that_heat_from_its_element_eV": -1.17, "heat_of_solution_at_saturation_eV": 0.22, "change_of_volume_Å3_per_solute_atom": -2.5}, "structure": {"cell": {"a": 4.37, "c": 13.058}, "sites": [["Pt", "4f", "1/3", "2/3", 0.1429], ["Sn", "2b", 0, 0, 0.25], ["Sn", "4f", "1/3", "2/3", 0.5711]], "relaxed_in": "r²SCAN", "starting_structure": "a measured one from the Crystallography Open Database"}, "ground_state": {"method": "r²SCAN", "program": "dft", "energy_above_hull_meV_per_atom": 0, "magnetic_order": "none"}, "notes_on_the_results": {"notes": ["Its heat of solution on Pt is 0.22 eV, counted from fcc Cu (space group Fm-3m). That is for the growth of the host that favours the solute most, with a chemical potential, counted from the element at 0 K, of −1.17 eV for Pt, in equilibrium with solid PtSn₂ from the Materials Project. The heat would be 0.61 eV on Sn2 and 1.12 eV on Sn1, in the growth that favours each. So those differences needn't be site preferences. The Cu prefers the site of Pt to that of Sn2 by 0.45 eV where the host is grown poorest in Pt, and the site of Pt to that of Sn2 by 0.30 eV where it is poorest in Sn. None of the compounds of Cu that were calculated would form first in that growth, so the heat at saturation is the same. The higher the heat at saturation, the less dissolves.", "With the Cu on Pt, relaxing moves the nearest atoms: 7 Sn by 0.01 Å inwards on average; 1 Pt by 0.15 Å inwards. The Cu ends 0.03 Å off the site, and as nearest neighbours has 1 Pt at 2.62 Å and 7 Sn at 2.65 to 2.91 Å. By the cell's stress and the host's bulk modulus, each atom of Cu would shrink the crystal by 2.5 Å³, or 11% of a mean atom's volume. The Cu has next to no moment.", "On Sn2 the Cu would change the volume by −10.6 Å³, and has 4 Pt at 2.72 to 2.77 Å and 3 Sn at 2.83 Å. On Sn1 it would change the volume by −7.7 Å³, and has 6 Pt at 2.91 Å and 6 Sn at 3.34 Å.", "No site between the atoms was calculated. Each cell was relaxed again after the Cu had been pushed 0.3 Å off its place, so that no symmetry could hold it. That gained no more than 0.02 eV. A lower form may still have been missed. Zero-point motion and the entropy of vibrations are left out."]}, "run_times": {"this_property": ["Choice of a supercell: 2 s on 16 vCPUs (AMD EPYC).", "r²SCAN single point, 3 runs (10 atoms, 875 k-points): 24 to 25 s each on 4 vCPUs (AMD EPYC), summing to 74 s.", "r²SCAN single point, 6 runs (70 atoms): from 1.7 min (18 k-points, spin-polarised) to 3.7 min (5×5×5 k-mesh) on 16 vCPUs (AMD EPYC), summing to 13 min.", "r²SCAN relaxation in a fixed cell, 9 runs (70 atoms, 18 k-points): from 50 s (4 steps) to 3.5 min (6 steps) on 16 vCPUs (AMD EPYC), summing to 16 min.", "Together these used 7.9 vCPU-hours.", "Its runs, timed or not, include those on the perfect crystal, but not any shared ones behind its elements' energies and its competing phases."]}}